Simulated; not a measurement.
{"formula": "CdZnSe2", "space_group": "R3m", "property": "infrared spectrum", "method": {"name": "r²SCAN+rVV10, from the harmonic vibrations at Γ and the Born charges, with the response to a field in r²SCAN", "program": "dft", "known_error": "In our tests of r²SCAN on 200 measured infrared and Raman lines of 41 crystals, half of the frequencies were within 1.6% and nine in ten within 7%, soft ones worst, but no intensity was compared with a measurement."}, "notes": ["By symmetry, the optical modes are 3A1 + 3E, seen in both Raman and infrared spectra.", "Only a few kinds of bond are examined in naming a mode's motion, so it may also stretch others.", "The lines are at their harmonic, transverse frequencies. Stability away from Γ wasn't calculated. Intensities are areas, averaged over directions and for a mole of the formula as it's written. A relative one has the largest as 100. Brackets give the direction of the field that is absorbed. Only the main shares of the kinetic energy are given.", "The remaining notes are on the crystal's structure and ground state.", "The gap in r²SCAN+rVV10 is typically 20 to 30% too narrow, by our tests."], "values": {"infrared_active_lines": 6, "strongest_line_cm-1": 181, "its_intensity_km_per_mol": 444, "total_intensity_km_per_mol": 671, "highest_polar_longitudinal_frequency_cm-1": 240, "lines": [{"frequency_cm-1": 40, "symmetry": "E (⊥ c)", "relative_intensity": 0, "raman_active": true, "kinetic_energy": "Se 42%, Cd 30%, Zn 29%"}, {"frequency_cm-1": 150, "symmetry": "A1 (∥ c)", "relative_intensity": 2, "raman_active": true, "kinetic_energy": "Cd 45%, Zn 30%, Se 24%"}, {"frequency_cm-1": 181, "symmetry": "E (⊥ c)", "relative_intensity": 100, "raman_active": true, "kinetic_energy": "Se 51%, Zn 31%, Cd 18%", "motion": "stretches Zn–Se and Cd–Se"}, {"frequency_cm-1": 186, "symmetry": "A1 (∥ c)", "relative_intensity": 30, "raman_active": true, "kinetic_energy": "Se 69%, Cd 21%", "motion": "stretches Cd–Se"}, {"frequency_cm-1": 187, "symmetry": "E (⊥ c)", "relative_intensity": 0, "raman_active": true, "kinetic_energy": "Se 60%, Zn 21%, Cd 19%", "motion": "stretches Cd–Se and Zn–Se"}, {"frequency_cm-1": 214, "symmetry": "A1 (∥ c)", "relative_intensity": 19, "raman_active": true, "kinetic_energy": "Se 60%, Zn 40%", "motion": "stretches Zn–Se"}]}, "structure": {"cell": {"a": 4.135, "c": 20.51}, "sites": [["Cd", "3a", 0, 0, 0], ["Zn", "3a", 0, 0, 0.4974], ["Se", "3a", 0, 0, 0.1282], ["Se", "3a", 0, 0, 0.6161]], "relaxed_in": "r²SCAN+rVV10", "starting_structure": "a calculated one from the Materials Project"}, "ground_state": {"method": "r²SCAN+rVV10", "program": "dft", "energy_above_hull_meV_per_atom": 27, "magnetic_order": "none"}, "notes_on_the_results": {"notes": ["The Born charges, as means over directions and each element's atoms, are 2.17 for Cd, 2.13 for Zn and −2.15 for Se.", "The remaining notes are on the crystal's structure and ground state.", "Another structure of this formula, one built by analogy in space group I-42d, lies 23 meV per atom below the crystal."]}, "run_times": {"this_property": ["r²SCAN+rVV10 finite-difference Γ-point phonons with their ground state (4 atoms, 256 k-points): 21 s on 16 vCPUs (AMD EPYC).", "r²SCAN DFPT permittivity and Born charges with their ground state (4 atoms, 256 k-points, 864-point k-mesh for the density and further k-points of its own for the field's response): 67 s on 4 vCPUs (AMD EPYC).", "Together these used 10 vCPU-minutes."]}}